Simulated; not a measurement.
{"formula": "SrLaCuTe2S", "space_group": "Cmcm", "property": "Bader charges", "method": {"name": "r²SCAN+rVV10, with Bader's analysis of the density", "program": "our DFT code", "known_error": "In our tests on over 100 crystals, our DFT code's and VASP's mean charges of an element differed by 0.01 e in the median, and by about 0.3 e at most, in perchlorates, where our DFT code's match a calculation with all the electrons."}, "notes": ["A Bader charge is not an oxidation state: in a salt it's usually smaller, and in an alloy it also counts how the atoms share the space.", "Our own script averages the atoms' charges, and gives any maximum of the density on a bond between two like atoms of a non-metal or metalloid to those atoms.", "The values leave out spin–orbit coupling.", "The remaining notes are on the crystal's structure and ground state.", "r²SCAN+rVV10 puts Cu's and Ag's filled d levels too high, so such a compound's gap is typically 0.6 to 1.1 eV too narrow, and can close.", "With spin–orbit coupling a gap in r²SCAN+rVV10 is usually too narrow, so it needn't be nearer the real one than the gap without."], "values": {"mean_charges_e": {"Sr": 1.51, "La": 1.74, "Cu": 0.23, "Te": -1.11, "S": -1.27}, "mean_basin_volumes_Å3": {"Sr": 20.1, "La": 21.5, "Cu": 16.0, "Te": 40.9, "S": 28.4}}, "structure": {"cell": {"a": 4.302, "b": 14.271, "c": 10.925}, "sites": [["Sr", "4c", 0, 0.2812, 0.25], ["La", "4a", 0, 0, 0], ["Cu", "4c", 0, 0.5253, 0.25], ["Te", "8f", 0, 0.3481, 0.5747], ["S", "4c", 0, 0.9353, 0.25]], "relaxed_in": "r²SCAN+rVV10", "starting_structure": "a calculated one from the Open Quantum Materials Database"}, "ground_state": {"method": "r²SCAN+rVV10", "program": "our DFT code", "energy_above_hull_meV_per_atom": 84, "magnetic_order": "none"}, "run_times": {"this_property": ["Our DFT code, r²SCAN+rVV10 single point with Bader charges (12 atoms, 108 k-points): 38 s on 4 vCPUs (AMD EPYC)."]}}